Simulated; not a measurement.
{"formula": "LaScIrO6", "space_group": "P-31c", "property": "altermagnetism and spin splitting", "method": {"name": "r²SCAN", "program": "dft", "known_error": "Its classing of a given order agreed with a second analysis for all 137 antiferromagnets in our tests, so it is as sure as the calculated order and structure."}, "notes": ["These values belong to the calculated collinear order, which may well not be the real one, and another order would have others.", "The values leave out spin–orbit coupling.", "The remaining notes are on the crystal's structure and ground state.", "With spin–orbit coupling a gap in r²SCAN is usually too narrow, so it needn't be nearer the real one than the gap without.", "The magnetic orders were compared without spin–orbit coupling, which is strong on Ir, and can change which is lowest.", "r²SCAN can choose the wrong magnetic order, or give one to a crystal that really has none."], "caution": "The crystal's structure or ground state is in some doubt; see the notes after the results.", "values": {"is_altermagnet": false, "largest_spin_moment_within_a_sphere_μB": 1.16}, "structure": {"cell": {"a": 5.294, "c": 10.319}, "sites": [["La", "2b", 0, 0, 0], ["Sc", "2c", "1/3", "2/3", 0.25], ["Ir", "2d", "2/3", "1/3", 0.25], ["O", "12i", 0.0238, 0.3765, 0.6442]], "relaxed_in": "r²SCAN", "starting_structure": "a calculated one from the Alexandria database"}, "ground_state": {"method": "r²SCAN", "program": "dft", "energy_above_hull_meV_per_atom": 20, "magnetic_order": "antiferromagnetic", "kind_of_order_is_decided_in_this_method": false}, "notes_on_the_results": {"notes": ["In the calculated order, spins are opposed in 2/3 of the Ir–Ir pairs at 5.29 Å and in 1/3 at 6.00 Å. The real crystal's pattern can be another.", "It isn't an altermagnet, since a translation takes one spin's atoms to the other's, which makes the two spins' bands the same at every k-point. None of the orders that were searched is one.", "The remaining notes are on the crystal's structure and ground state.", "The magnetic order is undecided, since the states that were compared may fill their orbitals differently.", "The ground state's band edges weren't searched for again with spin–orbit coupling, so its gap with that may be too wide.", "Without a U, the gap in r²SCAN of a compound with moments on an open d shell can be several times too narrow."]}}